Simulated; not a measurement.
{"property": "XPS core-level shifts at a defect", "host": "β-Ga₂O₃", "formula": "Ga2O3", "space_group": "C2/m", "defect": "Mo on a site of Ga", "symbol": "Mo_Ga(+3)", "charge": 3, "series": ["Core-level shifts of the host's atoms around a guest on a site of Ga in β-Ga₂O₃"], "method": "Every value is calculated by DFT, and not measured, in the plane-wave PAW program VASP 6.6.1. The cell has 170 sites, on a lattice from r²SCAN in our DFT code, with one mean-value k-point, a cutoff of 410 eV, a finer grid for the density than usual and the PAW files Ga_d_GW, Mo_sv and O. The start is the lowest state of this charge in an earlier search of many sites, shapes and spins, in r²SCAN and HSE06. Its relaxation is in the meta-GGA r²SCAN, as a closed shell. That state's bonds, charges and core levels are used to choose at most three atoms, within 5.5 Å of the defect. On that structure, r²SCAN, the screened hybrid HSE06 and the GGA PBEsol give each one's binding energy as the difference of two total energies (ΔSCF), without and with a whole core hole. Its electron leaves the cell, the valence electrons relax, and the atoms and the other core electrons are held. The hole has no spin, and there is no spin–orbit coupling. Such an energy holds a constant of the PAW file, so only its shift is given, from a reference in the same supercell. Our own code aligns each cell with the perfect one by its far atoms' core levels, and takes out the potential of a charged defect's images, as Kumagai and Oba's point charges (Phys. Rev. B 89, 195205) in the crystal's calculated static permittivity. Bader charges are from critic2, with the smooth valence density summed in the whole density's basins, so they can differ from all-electron ones. The warm-ups start from neutral atoms' density, which in a charged cell draws a harmless warning from VASP's mixer (BRMIX).", "definitions": "A positive shift is to a higher binding energy. It's that between two peaks of one sample, with one Fermi level, in the limit of few defects. A defect that moves the Fermi level also moves all the peaks together, which isn't counted. A charged defect's own potential is counted, with no screening by free carriers or by a nearby defect of the other sign. The initial-state part is from the Kohn–Sham core level in the ground state, and the screening part is the rest, which is negative where the electrons screen the hole better than at the reference. The final state is the one that an SCF with a closed shell reached, and there are no satellites, widths or intensities. Few atoms lie beside a dilute defect, so a shift doesn't show that its peak could be seen. A small v is a vacancy.", "lab_check": "This method missed its lab check, whose mark was a mean miss of 25%. On 36 shifts of a host's atom with one or two known bonds changed, r²SCAN's mean miss was 0.63 eV, or 56% of the measured shifts' mean size (59% in HSE06 and 52% in PBEsol). Of the 34 that were measured at 0.3 eV or more, it gave 33 the right sign and 1 almost no shift, but it gave the smaller shift of Si–H in silicon the wrong sign. All are lines of O, C, Si, Ge or As, so no metal's line was checked, and none was measured at a lone defect in a bulk crystal. They are of the same bond at a surface, at an interface or in a film, where its strain, screening and charge differ. Our shift was too large in 13 of the 14 where our defect was charged (mostly O–H), and too small in 15 of the 22 where it was neutral. On 6 shifts between two forms of a guest, mostly in heavily doped or implanted samples, r²SCAN's mean miss was 2.55 eV (89%), with every sign right. Most of that miss is from two shifts in SiO₂ between forms of opposite charge, which it made about 2.5 times too large.", "known_error": "In our tests in r²SCAN, a cell about twice as large moved 35 shifts at 16 charged defects by a mean 0.02 eV (1.5% of their mean size) and at most 0.08, and 12 shifts at 6 neutral ones by a mean 0.04 eV (6%) and at most 0.15, at a deep defect in silicon. A cutoff of 600 eV with harder PAW files for the light elements moved 20 shifts by a mean 0.01 eV (0.7%). Like atoms' core levels in the perfect cells differ by up to 0.04 eV, and mostly by under 0.01, so a shift of under 0.1 eV means little. Searching 61 defects again, with three times the random moves, found a lower state at 7 of their 183 stable charges (4%).", "notes": ["Mo's own line isn't given, as this defect is the reference for Mo's other forms in this crystal."], "lines": [{"line": "O 1s", "atom": "O3", "which": "the O whose bonds the defect changes most, or one of several such, which is on or near a site of its own, 1.8 Å from the nearest part of the defect", "neighbours_in_r²SCAN": "1 Mo at 1.76 Å and 1 Ga at 2.19 Å", "Bader_charge_in_r²SCAN_e": -1.05, "against": "the line of O on the same kind of site in the perfect crystal", "shift_eV": {"r²SCAN": 2.11, "HSE06": 2.23, "PBEsol": 1.95}, "shift_from_the_mean_line_of_all_its_sites_eV": {"r²SCAN": 2.21, "HSE06": 2.33, "PBEsol": 2.06}, "agreement_between_methods": "The three methods agree on the sign. They span 0.28 eV, or 13% of their mean size.", "parts_in_r²SCAN_eV": {"initial_state": 2.6, "screening": -0.49}, "alignment_and_images_included_in_r²SCAN_eV": 0.93, "reference_sites_in_r²SCAN": [{"is_this_atom's": true, "share": 0.33, "neighbours": "4 Ga at 1.87 to 2.08 Å", "Bader_charge_e": -1.31, "shift_from_the_mean_eV": 0.1}, {"share": 0.33, "neighbours": "3 Ga at 1.84 to 1.94 Å", "Bader_charge_e": -1.3, "shift_from_the_mean_eV": 0.12}, {"share": 0.33, "neighbours": "3 Ga at 1.84 to 1.94 Å", "Bader_charge_e": -1.3, "shift_from_the_mean_eV": -0.22}]}, {"line": "Ga 2p", "atom": "Ga18", "which": "the Ga whose bonds the defect changes most, or one of several such, which is on or near a site of its own, 3.6 Å from the nearest part of the defect", "neighbours_in_r²SCAN": "6 O at 1.88 to 2.34 Å", "Bader_charge_in_r²SCAN_e": 1.99, "against": "the line of Ga on the same kind of site in the perfect crystal", "shift_eV": {"r²SCAN": 1.11, "HSE06": 1.12, "PBEsol": 1.08}, "shift_from_the_mean_line_of_all_its_sites_eV": {"r²SCAN": 1.07, "HSE06": 1.08, "PBEsol": 1.01}, "agreement_between_methods": "The three methods agree on the sign. They span 0.04 eV, or 4% of their mean size.", "parts_in_r²SCAN_eV": {"initial_state": 1.15, "screening": -0.04}, "alignment_and_images_included_in_r²SCAN_eV": 0.89, "reference_sites_in_r²SCAN": [{"share": 0.5, "neighbours": "4 O at 1.84 to 1.87 Å", "Bader_charge_e": 1.91, "shift_from_the_mean_eV": 0.04}, {"is_this_atom's": true, "share": 0.5, "neighbours": "6 O at 1.94 to 2.08 Å", "Bader_charge_e": 2.0, "shift_from_the_mean_eV": -0.04}]}, {"line": "O 1s", "atom": "O2", "which": "of the O at and around the defect, the one with the largest initial-state shift, which is on or near a site of its own, 1.8 Å from the nearest part of the defect", "neighbours_in_r²SCAN": "1 Mo at 1.75 Å and 2 Ga at 2.20 to 2.21 Å", "Bader_charge_in_r²SCAN_e": -1.01, "against": "the line of O on the same kind of site in the perfect crystal", "note": "With the hole the lowest empty level lies only 0.19 eV in PBEsol above the highest filled one, at this k-point. So some charge may have fallen towards that hole, or another final state may lie close by, and this shift is less sure.", "shift_eV": {"r²SCAN": 2.52, "HSE06": 2.65, "PBEsol": 2.35}, "shift_from_the_mean_line_of_all_its_sites_eV": {"r²SCAN": 2.3, "HSE06": 2.42, "PBEsol": 2.13}, "agreement_between_methods": "The three methods agree on the sign. They span 0.30 eV, or 12% of their mean size.", "parts_in_r²SCAN_eV": {"initial_state": 3.15, "screening": -0.63}, "alignment_and_images_included_in_r²SCAN_eV": 0.93, "reference_sites_in_r²SCAN": [{"share": 0.33, "neighbours": "4 Ga at 1.87 to 2.08 Å", "Bader_charge_e": -1.31, "shift_from_the_mean_eV": 0.1}, {"share": 0.33, "neighbours": "3 Ga at 1.84 to 1.94 Å", "Bader_charge_e": -1.3, "shift_from_the_mean_eV": 0.12}, {"is_this_atom's": true, "share": 0.33, "neighbours": "3 Ga at 1.84 to 1.94 Å", "Bader_charge_e": -1.3, "shift_from_the_mean_eV": -0.22}]}], "structure_in_r²SCAN": {"shape": "One Mo lies on a 4-fold site of Ga, with 4 O at 1.75 to 1.79 Å. The site of Ga that holds Mo is of kind 1 of 2, which has 4 O at 1.84 to 1.87 Å in the perfect crystal.", "largest_force_eV_per_Å": 0.03, "triplet_above_the_closed_shell_at_this_structure_and_k_point_eV": 2.63, "nearest_and_most_shifted_atoms": {"columns": "atom, x, y and z (Å from the defect's middle), Bader charge (e), and initial-state shift (eV; Ga 2p and O 1s) from its own site in the perfect crystal, or for one of the defect's own atoms from its reference", "rows": ["Mo1 0.000 0.000 0.000 +2.72 –", "O2 -0.610 -0.002 -1.645 -1.01 +3.15", "O3 -1.347 0.002 1.141 -1.05 +2.60", "O4 0.810 -1.573 0.275 -1.08 +2.84", "O5 0.808 1.574 0.284 -1.08 +2.84", "O6 2.890 0.004 -0.517 -1.29 +1.30", "Ga7 -0.260 3.173 -0.029 +1.92 +1.36", "Ga8 -0.249 -3.176 -0.041 +1.92 +1.37", "O9 2.593 0.004 2.000 -1.31 +0.98", "O10 0.272 -1.508 2.962 -1.29 +1.02", "O11 0.271 1.521 2.980 -1.29 +1.01", "Ga12 2.912 -1.539 0.658 +1.99 +1.15", "Ga13 2.907 1.546 0.666 +1.99 +1.15", "O14 -2.979 -1.489 -0.524 -1.29 +0.92", "O15 -2.985 1.501 -0.520 -1.29 +0.91", "O16 1.622 -1.510 -2.557 -1.29 +1.04", "Ga17 -0.208 -1.629 -3.091 +2.00 +1.22", "Ga18 -1.650 -1.591 2.823 +1.99 +1.15"]}, "primitive_cell_Å": ["0.0000 3.0398 0.0000", "-1.3888 0.0000 5.6410", "6.1283 -1.5199 0.0022"], "supercell_matrix": [[-2, -2, -1], [-4, 1, 0], [1, -1, -2]], "nearest_image_Å": 12.6}, "run_times": ["r²SCAN relaxation in VASP, with core levels and a triplet's single point (170 atoms): 1,809 s on 16 vCPUs (Intel Xeon).", "r²SCAN relaxation of the perfect cell in VASP, with core levels (170 atoms): 1,010 s on 16 vCPUs (AMD EPYC).", "r²SCAN single point in VASP, and its Bader charges in critic2, 2 runs (170 atoms): 614 to 622 s each on 16 vCPUs (AMD EPYC).", "r²SCAN single points without a core hole and with each, in VASP, from a semilocal warm-up, 3 runs (170 atoms): 1,488 to 2,660 s each on 16 vCPUs (AMD EPYC).", "HSE06 single point without a core hole, in VASP, from a semilocal warm-up, 2 runs (170 atoms): 2,408 to 3,224 s each on 16 vCPUs (AMD EPYC).", "HSE06 single point with a core hole, in VASP, from a semilocal warm-up, 8 runs (170 atoms): 2,048 to 3,272 s each on 16 vCPUs (AMD EPYC, Intel Xeon).", "PBEsol single points without a core hole and with each, in VASP, from a semilocal warm-up, 3 runs (170 atoms): 679 to 1,153 s each on 16 vCPUs (AMD EPYC).", "PBEsol single point without a core hole, in VASP, from a semilocal warm-up (170 atoms): 371 s on 16 vCPUs (AMD EPYC)."]}